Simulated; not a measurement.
{"formula": "AcTaS4", "space_group": "I4_1/amd", "property": "band gap", "method": {"name": "HSE06, without phonons or spin–orbit coupling, but for the values that name the coupling", "program": "dft", "known_error": "In our tests on 150 semiconductors to which it gave 1 to 4 eV, HSE06 missed the measured gap by 0.3 eV on average, and was up to about 1 eV too narrow in ionic ones."}, "notes": ["HSE06's band edges were sought on its k-mesh, at points where the ground state's bands lie at or near their edges, and where its own levels pointed to a narrower gap. So a place that symmetry doesn't fix is usually taken from those bands, and is only rough.", "The change that spin–orbit coupling makes to the gap is from HSE06 made self-consistent with it.", "Coordinates of k are in the reciprocal axes of the conventional cell."], "values": {"band_gap_eV": 2.67, "gap_type": "indirect", "valence_top_at": "near k = (0, 0, 0.33)", "conduction_bottom_at": "Γ", "least_direct_gap_eV": 2.73, "least_direct_gap_at": "Γ", "band_gap_with_spin_orbit_eV": 2.68, "least_direct_gap_with_spin_orbit_eV": 2.74}, "structure": {"origin_choice": 2, "cell": {"a": 9.494, "c": 7.923}, "sites": [["Ac", "4a", 0, 0.75, 0.125], ["Ta", "4b", 0, 0.25, 0.375], ["S", "16h", 0, 0.0641, 0.1969]], "relaxed_in": "r²SCAN+rVV10", "starting_structure": "a calculated one from the Alexandria database"}, "ground_state": {"method": "r²SCAN+rVV10", "program": "dft", "energy_above_hull_meV_per_atom": 44, "band_gap_eV": 2.11, "band_gap_with_spin_orbit_eV": 2.11, "magnetic_order": "none"}, "notes_on_the_results": {"notes": ["At their nearest, the two edges' k-points lie 0.26 Å⁻¹ apart."]}, "run_times": {"this_property": ["HSE06 single point with band energies, 2 runs (12 atoms, 3×3×3 k-mesh): 25 s (bands at 1 k-point) and 27 s (bands at 4 k-points) on 16 vCPUs (Intel Xeon).", "HSE06+SOC single point with band energies (12 atoms, 3×3×3 k-mesh, bands at 1 k-point): 5.1 min on 32 vCPUs (AMD EPYC).", "Together these used 3.0 vCPU-hours."]}}